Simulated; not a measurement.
{"formula": "Ba2SrSnSe4", "space_group": "P2/m", "property": "lattice thermal conductivity", "of": {"temperature_K": 300}, "method": {"name": "harmonic phonons by finite displacements in r²SCAN+rVV10", "program": "Our DFT code for the forces and phonopy 4.13 for the interpolation, with our own scripts for the force constants and sums", "known_error": "In our tests of r²SCAN, 11 of 136 crystals with a measured structure had an imaginary mode, and in 7 crystals whose lowest mode was at 20i to 73i cm⁻¹, VASP's lay within 9 cm⁻¹ of it."}, "notes": ["Wavevectors q are in the reciprocal axes of the conventional cell.", "The values leave out spin–orbit coupling.", "The remaining notes are on the crystal's structure and ground state.", "The gap in r²SCAN+rVV10 is typically 20 to 30% too narrow, by our tests."], "caution": "Some of these results are doubtful; see the notes after them.", "values": {"conductivity_W_per_m_K": null}, "structure": {"cell": {"a": 7.795, "b": 4.507, "c": 7.82, "beta": 109.43}, "sites": [["Ba", "1a", 0, 0, 0], ["Ba", "1f", 0, 0.5, 0.5], ["Sr", "1e", 0.5, 0.5, 0], ["Sn", "1g", 0.5, 0, 0.5], ["Se", "2m", 0.266, 0, 0.7531], ["Se", "2n", 0.2672, 0.5, 0.2577]], "relaxed_in": "r²SCAN+rVV10", "starting_structure": "a calculated one from the Alexandria database"}, "ground_state": {"method": "r²SCAN+rVV10", "program": "our DFT code", "energy_above_hull_meV_per_atom": 61, "magnetic_order": "none"}, "notes_on_the_results": {"notes": ["No conductivity was calculated, since the Boltzmann equation needs every phonon to be real.", "There are imaginary modes at 5 of the 8 wavevectors that were calculated. The lowest calculated mode is 46i cm⁻¹ at q = (0, 1/2, 0). It has 55% of its kinetic energy on Sn, 35% on Se and 10% on Ba. Sn moves furthest. So the crystal would distort at 0 K, unless zero-point motion prevents it. Heat can make such a structure stable, which harmonic phonons can't show."]}, "run_times": {"this_property": ["Our DFT code, r²SCAN+rVV10 single point, 25 runs (8 atoms, 96 k-points): 17 to 52 s each on 4 vCPUs, summing to 14 min.", "Our DFT code, r²SCAN+rVV10 single point, 53 runs (16 atoms, 48 k-points): 11 to 24 s each on 16 vCPUs, summing to 15 min.", "Our DFT code, r²SCAN DFPT permittivity and Born charges with their ground state (8 atoms, 54 k-points, 128-point k-mesh for the density and further k-points of its own for the field's response): 41 s on 16 vCPUs (AMD EPYC).", "phonopy, phonon spectrum and thermal properties from given force constants (8 atoms): 2 s on 4 vCPUs (Intel Xeon).", "phonopy, phonon density of states from given force constants (8 atoms): 1 s on 4 vCPUs (AMD EPYC).", "Together these used 5.0 vCPU-hours."]}}